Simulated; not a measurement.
{"material": "amorphous SiO₂/largely crystalline HfO₂ with an oxide layer of Te, at 10.9×10¹⁴ cations/cm²", "family": "thinner and thicker dipole layers between amorphous silica and largely crystalline hafnia", "design": {"dopant": "Te", "codopant": null, "share": 50, "cations": 12}, "added_cations_1e14_per_cm2": {"Te": 10.88}, "method": "Learned potentials made this structure. NEP89 quenched the two films, and PET-MAD relaxed them, and then, with every mass set to 25 u, melted the middle of the stack at 5000 K, held it at 3200 K for 4.5 ps, cooled it to 1400 K in 9 ps and then to 100 K, and relaxed it. r²SCAN at 500 eV (PAW, Γ point, dipole correction) then relaxed it for up to 12 steps, towards 0.12 eV/Å. Atoms tagged 0 stayed where the potentials put them, and those tagged 2 moved as one body. The undoped stacks' and crystalline oxides' values were calculated beforehand in the DFT code, with the same PAW files. A threshold shift is the vacuum step of a blank, which is the same stack with a layer of HfO₂, less this stack's. The blank's layer has as many cations as this one. What HSE06 adds to the blank is taken from a blank with eight. No cell was tested for whether bonds still join the silica to the hafnia.", "check_against_measurements": "At this dose the method failed its check. With La, Al and Y, mean shifts from the blank were 0.37 V off, where predicting no shift gives 0.29, though the three came out in the measured order. From the stack with no layer, which wasn't the check's zero, they were 0.20 V off. The measured values were interpolated or scaled from other doses, and the other elements and quantities are unchecked at this one. No measured shift was compared for Te.", "limits": "There is no silicon channel, gate metal or fixed charge, and the layer was put at the interface by hand. The potentials have no explicit long-range electrostatics. PET-MAD's energies favour large dipoles more than r²SCAN's do, so it probably exaggerates differences between layers. The slab's free faces can set its gap. The melt's height is fixed by an assumed volume for each oxide, which the added thickness mostly repeats.", "note": "This is one small glass. Its step scatters from glass to glass by 0.6 to 1.2 V, depending on the layer, so only the mean of many is a prediction. A state's shares are as the DFT code divides it among the atoms, and another division would give other shares.", "zero_of_the_shifts": "The blank only adds HfO₂ to HfO₂, which should shift nothing, yet its vacuum step lies 0.41 ± 0.05 V from that of the stack with no layer, for an unknown cause. So the zero of these shifts is unsure by about that much, and those from the blank were mostly more negative than the measured ones.", "threshold_shift_of_all_cells_V": {"mean": -0.941, "standard_error": 0.08, "cells": 128, "mean_from_the_stack_with_no_layer": -0.531}, "r2SCAN": {"vacuum_step_hafnia_less_silica_eV": -1.467, "slab_gap_eV": 2.182, "highest_filled_state_shares": {"O": 0.94, "Si": 0.06, "Hf": 0.0, "Te": 0.0}, "lowest_empty_state_shares": {"O": 0.44, "Si": 0.01, "Hf": 0.0, "Te": 0.55}, "threshold_shift_V": -0.338, "largest_force_left_eV_per_angstrom": 0.071, "dopants": {"Te": {"effective_coordination_number": 3.24, "oxygen_bond_angstrom": 1.921, "share_of_its_oxygens_on_Si": 0.31, "share_of_its_oxygens_on_Hf": 0.47}}, "Si_O_Si_bridges": 41, "oxygens_on_one_Si": 14, "O_O_bonds": 0}, "structure_from_the_learned_potentials": {"cell_angstrom": [10.5, 10.5, 32.0], "elements": "O O Si O O O O Si O O O Si O O O Si O Si Si O O O O O O O Si O Si Si O O O Si O O Si O Si O Si O O O O Si O O Si O Si O O O O Si O O Si O O Si Si O O Si Si O Si Si O O O O Hf O O O O O O O O O Hf Hf O Hf Hf O O Hf O Hf O O O Hf O Hf Hf O O O O O O Hf Hf O O O Hf Hf O O Hf O Hf O O Hf O O O Hf O O O O Hf Hf O Hf O O O Hf O O O O Hf Hf O O O Te O O Te O O Te O O O O Te Te Te O O Te Te O Te Te O O O Te O O O O O O O Te", "tags": "100010011000011001001011001001101010111110011001111100111000010011110011221211122212221211122112112121212221221112121211222212211112221121112121111111111111111111111111111111111111", "positions_angstrom": [[6.652, 0.765, 8.183], [10.329, 9.98, 5.556], [3.38, 1.358, 6.259], [6.757, 5.049, 8.453], [0.743, 9.407, 10.096], [6.169, 8.656, 5.756], [4.841, 9.188, 7.938], [5.812, 3.337, 13.901], [5.439, 1.658, 18.84], [3.032, 5.545, 5.331], [8.821, 7.913, 5.632], [7.364, 7.682, 6.299], [7.902, 3.769, 6.484], [8.465, 7.455, 10.285], [2.624, 2.484, 10.115], [0.332, 0.782, 6.374], [10.494, 8.426, 7.664], [3.939, 2.177, 9.271], [10.331, 9.633, 8.753], [9.469, 2.91, 8.48], [8.957, 4.851, 10.346], [4.723, 3.605, 9.08], [7.5, 6.189, 12.253], [6.38, 9.194, 9.925], [10.488, 4.592, 6.776], [1.016, 7.548, 5.365], [10.051, 3.8, 9.752], [3.54, 8.05, 5.993], [9.413, 3.357, 6.919], [6.765, 5.442, 17.687], [1.102, 5.1, 13.927], [0.295, 0.471, 7.978], [0.169, 2.904, 10.961], [10.304, 8.426, 6.034], [3.075, 1.599, 20.302], [1.853, 0.997, 5.938], [1.444, 9.76, 11.516], [7.71, 5.188, 16.397], [5.925, 5.902, 12.232], [9.035, 4.981, 14.222], [1.656, 2.383, 11.388], [9.912, 2.078, 6.052], [6.963, 6.157, 5.995], [5.235, 5.83, 17.098], [0.804, 4.7, 9.234], [3.625, 4.202, 6.097], [1.872, 6.428, 7.496], [0.752, 7.355, 17.475], [7.745, 8.528, 9.319], [2.452, 6.265, 11.303], [6.088, 4.22, 9.655], [1.729, 2.816, 15.23], [3.558, 1.579, 7.866], [3.666, 2.724, 5.407], [4.99, 7.237, 12.302], [5.654, 10.301, 8.859], [7.068, 3.068, 10.269], [4.324, 0.111, 5.792], [2.386, 6.914, 6.012], [5.187, 4.408, 6.464], [7.48, 7.823, 7.898], [8.762, 6.192, 11.23], [4.714, 9.126, 6.337], [2.556, 3.998, 7.32], [5.593, 5.267, 10.781], [10.262, 5.9, 13.722], [8.425, 4.086, 15.423], [2.42, 3.162, 12.58], [6.7, 4.818, 6.841], [1.29, 4.928, 7.732], [10.044, 6.349, 12.177], [8.811, 9.743, 9.24], [6.371, 5.768, 26.605], [1.121, 8.522, 24.844], [2.789, 3.362, 21.266], [1.112, 5.794, 24.653], [6.269, 10.211, 12.961], [9.578, 5.903, 18.768], [8.508, 2.031, 19.895], [4.625, 8.523, 24.833], [4.623, 0.548, 24.648], [6.371, 0.517, 26.6], [0.35, 10.303, 20.676], [2.868, 5.769, 26.599], [9.873, 9.641, 25.142], [8.119, 1.804, 26.237], [2.699, 9.876, 22.929], [8.12, 7.053, 26.235], [1.018, 0.453, 22.491], [5.384, 6.27, 20.273], [3.059, 6.367, 18.664], [4.621, 1.806, 26.231], [4.619, 3.272, 24.842], [4.448, 8.945, 22.475], [8.218, 7.079, 21.09], [9.87, 8.206, 26.669], [9.492, 1.778, 22.426], [7.781, 0.513, 22.51], [6.368, 8.209, 26.656], [4.788, 5.646, 22.303], [4.62, 7.058, 26.226], [5.368, 10.075, 16.384], [6.368, 2.958, 26.666], [1.559, 2.312, 22.316], [1.116, 3.269, 24.842], [9.868, 5.764, 26.605], [8.127, 8.518, 24.844], [0.828, 2.647, 17.02], [9.866, 4.388, 25.135], [9.867, 2.956, 26.662], [6.252, 9.814, 23.062], [9.94, 4.501, 22.838], [8.306, 5.727, 22.586], [2.867, 4.39, 25.135], [4.703, 9.125, 20.595], [2.874, 8.208, 26.656], [1.127, 5.965, 18.992], [9.874, 0.516, 26.614], [9.331, 0.262, 19.205], [6.566, 1.811, 21.805], [2.868, 2.958, 26.662], [2.874, 9.641, 25.131], [8.126, 0.542, 24.657], [4.622, 5.793, 24.649], [7.719, 10.465, 17.924], [1.119, 1.805, 26.234], [2.875, 0.517, 26.598], [9.439, 8.658, 19.092], [1.15, 4.152, 18.172], [10.031, 7.042, 22.8], [6.418, 2.948, 20.191], [6.371, 4.39, 25.136], [8.117, 3.265, 24.842], [1.118, 7.055, 26.233], [9.892, 9.737, 23.014], [8.228, 9.872, 20.944], [8.118, 5.793, 24.653], [1.398, 6.199, 22.425], [6.463, 4.849, 23.044], [3.253, 7.153, 22.462], [1.116, 0.546, 24.653], [7.199, 3.191, 14.749], [6.377, 9.641, 25.131], [9.821, 8.462, 21.295], [3.558, 8.056, 16.52], [4.75, 3.892, 21.05], [4.498, 2.87, 14.665], [6.733, 0.841, 16.614], [5.595, 4.898, 13.445], [9.493, 3.182, 16.196], [3.673, 7.461, 10.801], [8.459, 1.173, 12.458], [7.203, 6.895, 18.32], [4.488, 7.313, 18.047], [0.077, 1.056, 17.951], [6.713, 4.167, 18.624], [1.588, 4.886, 20.8], [5.889, 2.458, 12.505], [9.68, 3.166, 21.153], [6.798, 1.408, 11.234], [2.72, 4.035, 14.248], [2.788, 10.218, 14.871], [5.966, 7.419, 22.35], [4.111, 8.925, 14.873], [8.043, 10.05, 13.422], [2.947, 9.127, 11.558], [1.012, 8.797, 14.639], [3.701, 0.812, 18.719], [0.921, 7.309, 20.706], [2.814, 1.926, 17.551], [8.045, 4.175, 21.16], [6.481, 7.836, 20.41], [8.012, 0.081, 15.256], [1.505, 0.834, 11.795], [10.255, 7.3, 14.586], [2.531, 7.75, 14.208], [2.972, 4.625, 22.933], [4.731, 0.85, 9.935], [0.558, 9.193, 12.794], [9.325, 7.397, 17.646]]}, "structure_after_r2SCAN": {"cell_angstrom": [10.5, 10.5, 32.0], "elements": "O O Si O O O O Si O O O Si O O O Si O Si Si O O O O O O O Si O Si Si O O O Si O O Si O Si O Si O O O O Si O O Si O Si O O O O Si O O Si O O Si Si O O Si Si O Si Si O O O O Hf O O O O O O O O O Hf Hf O Hf Hf O O Hf O Hf O O O Hf O Hf Hf O O O O O O Hf Hf O O O Hf Hf O O Hf O Hf O O Hf O O O Hf O O O O Hf Hf O Hf O O O Hf O O O O Hf Hf O O O Te O O Te O O Te O O O O Te Te Te O O Te Te O Te Te O O O Te O O O O O O O Te", "tags": "100010011000011001001011001001101010111110011001111100111000010011110011221211122212221211122112112121212221221112121211222212211112221121112121111111111111111111111111111111111111", "positions_angstrom": [[6.654, 0.776, 8.15], [10.329, 9.98, 5.556], [3.38, 1.358, 6.259], [6.757, 5.049, 8.453], [0.798, 9.386, 10.047], [6.169, 8.656, 5.756], [4.841, 9.188, 7.938], [5.566, 3.254, 13.825], [4.906, 1.661, 18.985], [3.032, 5.545, 5.331], [8.821, 7.913, 5.632], [7.364, 7.682, 6.299], [7.902, 3.769, 6.484], [8.355, 7.41, 10.334], [2.651, 2.481, 10.172], [0.332, 0.782, 6.374], [10.494, 8.426, 7.664], [3.934, 2.182, 9.274], [10.331, 9.633, 8.753], [9.469, 2.91, 8.48], [8.944, 4.839, 10.338], [4.723, 3.605, 9.08], [7.383, 6.052, 12.264], [6.375, 9.21, 9.908], [10.488, 4.592, 6.776], [1.016, 7.548, 5.365], [10.05, 3.8, 9.75], [3.54, 8.05, 5.993], [9.413, 3.357, 6.919], [6.348, 5.35, 17.687], [0.895, 4.998, 14.004], [0.295, 0.471, 7.978], [0.154, 2.876, 10.938], [10.304, 8.426, 6.034], [2.534, 1.562, 20.4], [1.853, 0.997, 5.938], [1.434, 9.73, 11.495], [7.282, 5.053, 16.399], [5.794, 5.857, 12.208], [8.82, 5.04, 14.352], [1.627, 2.358, 11.407], [9.912, 2.078, 6.052], [6.963, 6.157, 5.995], [4.787, 5.675, 17.125], [0.805, 4.694, 9.232], [3.625, 4.202, 6.097], [1.872, 6.428, 7.496], [0.262, 7.396, 17.603], [7.73, 8.507, 9.336], [2.38, 6.296, 11.246], [6.064, 4.248, 9.656], [1.435, 2.709, 15.296], [3.558, 1.579, 7.866], [3.666, 2.724, 5.407], [4.89, 7.209, 12.311], [5.671, 10.307, 8.838], [7.008, 3.14, 10.402], [4.324, 0.111, 5.792], [2.386, 6.914, 6.012], [5.187, 4.408, 6.464], [7.48, 7.823, 7.898], [8.666, 6.137, 11.263], [4.714, 9.126, 6.337], [2.556, 3.998, 7.32], [5.504, 5.341, 10.704], [10.096, 5.864, 13.802], [8.117, 4.052, 15.417], [2.29, 3.128, 12.658], [6.7, 4.818, 6.841], [1.29, 4.928, 7.732], [9.911, 6.302, 12.251], [8.828, 9.7, 9.298], [5.781, 5.803, 26.679], [0.531, 8.557, 24.918], [2.225, 3.351, 21.344], [0.523, 5.83, 24.727], [6.29, 10.105, 12.908], [9.083, 5.906, 18.811], [8.002, 2.045, 19.97], [4.035, 8.559, 24.907], [4.033, 0.584, 24.722], [5.781, 0.553, 26.674], [-0.206, 10.295, 20.757], [2.278, 5.805, 26.673], [9.284, 9.677, 25.216], [7.529, 1.84, 26.311], [2.112, 9.894, 23.004], [7.53, 7.089, 26.309], [0.427, 0.473, 22.573], [4.83, 6.284, 20.339], [2.557, 6.3, 18.603], [4.031, 1.842, 26.305], [4.03, 3.308, 24.916], [3.85, 8.959, 22.578], [7.622, 7.107, 21.163], [9.281, 8.242, 26.743], [8.936, 1.794, 22.495], [7.227, 0.505, 22.578], [5.779, 8.244, 26.73], [4.207, 5.651, 22.37], [4.031, 7.094, 26.3], [5.121, 9.954, 16.303], [5.779, 2.994, 26.74], [0.987, 2.322, 22.391], [0.527, 3.305, 24.916], [9.278, 5.8, 26.679], [7.537, 8.554, 24.918], [0.44, 2.6, 17.084], [9.276, 4.424, 25.209], [9.277, 2.992, 26.736], [5.669, 9.838, 23.13], [9.38, 4.541, 22.907], [7.727, 5.757, 22.656], [2.277, 4.425, 25.209], [4.154, 9.128, 20.694], [2.284, 8.244, 26.73], [0.63, 5.946, 19.036], [9.284, 0.552, 26.688], [8.827, 0.288, 19.263], [6.053, 1.844, 21.878], [2.278, 2.993, 26.736], [2.284, 9.676, 25.205], [7.536, 0.578, 24.731], [4.032, 5.829, 24.723], [7.262, 10.529, 17.936], [0.529, 1.84, 26.308], [2.285, 0.552, 26.672], [8.888, 8.67, 19.14], [0.663, 4.124, 18.227], [9.451, 7.066, 22.866], [5.853, 2.978, 20.277], [5.781, 4.425, 25.21], [7.527, 3.301, 24.916], [0.528, 7.091, 26.307], [9.291, 9.757, 23.081], [7.659, 9.882, 20.994], [7.528, 5.828, 24.727], [0.808, 6.192, 22.491], [5.878, 4.878, 23.11], [2.67, 7.157, 22.547], [0.526, 0.582, 24.727], [6.984, 3.147, 14.62], [5.787, 9.677, 25.205], [9.25, 8.46, 21.348], [3.268, 7.987, 16.495], [4.182, 3.906, 21.11], [4.308, 2.774, 14.674], [6.342, 0.837, 16.559], [5.349, 4.803, 13.34], [9.15, 3.117, 16.194], [3.627, 7.466, 10.784], [8.294, 1.359, 12.56], [6.726, 6.831, 18.272], [4.063, 7.167, 18.056], [-0.38, 1.069, 18.057], [6.288, 4.118, 18.682], [1.051, 4.882, 20.857], [5.601, 2.321, 12.455], [9.112, 3.18, 21.221], [6.72, 1.428, 11.24], [2.487, 3.918, 14.377], [2.707, 10.101, 14.733], [5.385, 7.44, 22.415], [3.963, 8.755, 14.855], [8.016, 10.198, 13.494], [2.937, 9.11, 11.589], [0.908, 8.764, 14.562], [3.224, 0.775, 18.856], [0.359, 7.29, 20.776], [2.377, 1.878, 17.661], [7.496, 4.198, 21.244], [5.875, 7.887, 20.503], [7.739, 0.21, 15.313], [1.468, 0.802, 11.782], [10.149, 7.292, 14.616], [2.38, 7.647, 14.158], [2.4, 4.619, 23.002], [4.75, 0.855, 9.92], [0.501, 9.128, 12.716], [8.837, 7.41, 17.706]]}, "run_times": ["melt and quench of 2 cells with the learned potential PET-MAD, 64 runs (180 atoms): 2,871 to 10,060 s each on 4 vCPUs (AMD EPYC, Intel Xeon).", "r²SCAN relaxation, 128 runs (180 atoms): 181 to 1,734 s each on 16 vCPUs (AMD EPYC, Intel Xeon).", "HSE06 single point, 4 runs (180 atoms): 1,315 to 2,470 s each on 16 vCPUs (Intel Xeon)."]}